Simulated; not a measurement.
{"series": "X–H + H′₂ → X–H′ + HH′ (X is the site's own atom), at the dangling bond that H106 leaves in a stack of SiO₂ on relaxed Si₀.₇₅Ge₀.₂₅(001), and in stacks of the same bonding, by the channel's share of Ge", "what_changes": "the channel's share of Ge", "about": "These values are gathered from the members' own records, and the series may have further members that aren't given here. A pair of members is compared in the methods that have both. The methods disagree on it if two put it in opposite orders, each by more than any stated margin, and it's otherwise too close to tell if one is within that margin. Signs are counted likewise. A percentage is null where the mean size is within the margin. Agreement between methods doesn't show that they're right.", "quantities": [{"quantity": "the barrier from the start, in eV", "methods_and_checks": [{"for": ["50%: a dangling bond on Ge, backed by two Si and one Ge, with Si₀.₅Ge₀.₅"], "about": "Plane-wave PAW DFT, with waves that fade out about a cutoff of 510 eV and end at 561, the one k-point (¼, ¼, ¼) and 0.01 eV of Gaussian smearing. A learned potential proposed each route, and r²SCAN and HSE06 each relaxed its ends and its elastic band, unless a member's note says otherwise. The other hybrids are single points on HSE06's path, and the other functionals on r²SCAN's. Each member has its own lowest route, so the partner atoms can differ, as well as what the series changes. A route has a start and an end. Each is this route's own local minimum, with the reactants or the products side by side, and their lowest form can lie well under it. Against 10 measured activation energies of H₂'s reaction with dangling bonds and of the H's loss, with zero-point terms, HSE06 was 0.35 eV off on average (16% of their size). That missed our marks, but beat predicting no change between like cases. The others' mean misses were: HISS 0.36 eV (17%), r²SCAN 0.39 eV (18%). At the Si and Ge of a channel, its barriers counted from H₂ in the gas were on average 0.33 eV too low (21%), and its energies to free an H atom 0.48 eV too high (18%). Some of the measured barriers count from H₂ dissolved in the oxide, which could move that first error by 0.1 eV (6%) either way. Those are all in Si, SiGe, SiC or SiO₂, and no other material's, passivant's or step's energy was checked."}, {"for": ["75%: a dangling bond on Ge, backed by two Si and one Ge, with Si₀.₂₅Ge₀.₇₅"], "about": "Plane-wave PAW DFT, with waves that fade out about a cutoff of 510 eV and end at 561, the one k-point (¼, ¼, ¼) and 0.01 eV of Gaussian smearing. A learned potential proposed each route, and r²SCAN and HSE06 each relaxed its ends and its elastic band, unless a member's note says otherwise. The other hybrids are single points on HSE06's path, and the other functionals on r²SCAN's. Each member has its own lowest route, so the partner atoms can differ, as well as what the series changes. A route has a start and an end. Each is this route's own local minimum, with the reactants or the products side by side, and their lowest form can lie well under it. Against 10 measured activation energies of H₂'s reaction with dangling bonds and of the H's loss, with zero-point terms, HSE06 was 0.35 eV off on average (16% of their size). That missed our marks, but beat predicting no change between like cases. The others' mean misses were: HISS 0.36 eV (17%), r²SCAN 0.39 eV (18%). At the Si and Ge of a channel, its barriers counted from H₂ in the gas were on average 0.33 eV too low (21%), and its energies to free an H atom 0.48 eV too high (18%). Some of the measured barriers count from H₂ dissolved in the oxide, which could move that first error by 0.1 eV (6%) either way. Those are all in Si, SiGe, SiC or SiO₂, and no other material's, passivant's or step's energy was checked. On SiO₂ on relaxed Si₀.₂₅Ge₀.₇₅(001): The alloy's order has two planes of pure Ge and two of half Ge in turn, which a trend with depth will follow."}], "members": [{"member": "50%: a dangling bond on Ge, backed by two Si and one Ge, with Si₀.₅Ge₀.₅", "note": "The two functionals' paths differ, so only the values on HSE06's, whose climbed top is the lower, are given here. HSE06's band came to another top than r²SCAN's, with an atom over 0.7 Å away. So their barriers differ by the route as well as by the functional, and the top's vibrations aren't those of HSE06's.", "HSE06": 2.8, "HISS": 3.04}, {"member": "75%: a dangling bond on Ge, backed by two Si and one Ge, with Si₀.₂₅Ge₀.₇₅", "note": "In r²SCAN another route's end, with the products placed otherwise, lies 0.21 eV under this one's, so the barrier from there is that much higher.", "HSE06": 3.02, "HISS": 3.24, "r²SCAN": 3.0, "r²SCAN+rVV10": 2.98, "RPBE": 2.95}], "agreement": {"margin": 0.05, "all methods": {"on_each_member's_sign": {"agree": 2, "disagree": 0}, "on_each_pair's_order": {"agree": 1, "disagree": 0}}, "HISS against HSE06": {"on_each_member's_sign": {"agree": 2, "disagree": 0}, "on_each_pair's_order": {"agree": 1, "disagree": 0}, "mean_difference": 0.23, "mean_absolute_difference_as_percent_of_the_mean_size": 7.9, "mean_absolute_difference_in_changes_between_members_as_percent_of_their_mean_size": 9.1}}}, {"quantity": "the reverse barrier, in eV", "methods_and_checks": [{"for": ["50%: a dangling bond on Ge, backed by two Si and one Ge, with Si₀.₅Ge₀.₅"], "about": "Plane-wave PAW DFT, with waves that fade out about a cutoff of 510 eV and end at 561, the one k-point (¼, ¼, ¼) and 0.01 eV of Gaussian smearing. A learned potential proposed each route, and r²SCAN and HSE06 each relaxed its ends and its elastic band, unless a member's note says otherwise. The other hybrids are single points on HSE06's path, and the other functionals on r²SCAN's. Each member has its own lowest route, so the partner atoms can differ, as well as what the series changes. A route has a start and an end. Each is this route's own local minimum, with the reactants or the products side by side, and their lowest form can lie well under it. Against 10 measured activation energies of H₂'s reaction with dangling bonds and of the H's loss, with zero-point terms, HSE06 was 0.35 eV off on average (16% of their size). That missed our marks, but beat predicting no change between like cases. The others' mean misses were: HISS 0.36 eV (17%), r²SCAN 0.39 eV (18%). At the Si and Ge of a channel, its barriers counted from H₂ in the gas were on average 0.33 eV too low (21%), and its energies to free an H atom 0.48 eV too high (18%). Some of the measured barriers count from H₂ dissolved in the oxide, which could move that first error by 0.1 eV (6%) either way. Those are all in Si, SiGe, SiC or SiO₂, and no other material's, passivant's or step's energy was checked."}, {"for": ["75%: a dangling bond on Ge, backed by two Si and one Ge, with Si₀.₂₅Ge₀.₇₅"], "about": "Plane-wave PAW DFT, with waves that fade out about a cutoff of 510 eV and end at 561, the one k-point (¼, ¼, ¼) and 0.01 eV of Gaussian smearing. A learned potential proposed each route, and r²SCAN and HSE06 each relaxed its ends and its elastic band, unless a member's note says otherwise. The other hybrids are single points on HSE06's path, and the other functionals on r²SCAN's. Each member has its own lowest route, so the partner atoms can differ, as well as what the series changes. A route has a start and an end. Each is this route's own local minimum, with the reactants or the products side by side, and their lowest form can lie well under it. Against 10 measured activation energies of H₂'s reaction with dangling bonds and of the H's loss, with zero-point terms, HSE06 was 0.35 eV off on average (16% of their size). That missed our marks, but beat predicting no change between like cases. The others' mean misses were: HISS 0.36 eV (17%), r²SCAN 0.39 eV (18%). At the Si and Ge of a channel, its barriers counted from H₂ in the gas were on average 0.33 eV too low (21%), and its energies to free an H atom 0.48 eV too high (18%). Some of the measured barriers count from H₂ dissolved in the oxide, which could move that first error by 0.1 eV (6%) either way. Those are all in Si, SiGe, SiC or SiO₂, and no other material's, passivant's or step's energy was checked. On SiO₂ on relaxed Si₀.₂₅Ge₀.₇₅(001): The alloy's order has two planes of pure Ge and two of half Ge in turn, which a trend with depth will follow."}], "members": [{"member": "50%: a dangling bond on Ge, backed by two Si and one Ge, with Si₀.₅Ge₀.₅", "note": "The two functionals' paths differ, so only the values on HSE06's, whose climbed top is the lower, are given here. HSE06's band came to another top than r²SCAN's, with an atom over 0.7 Å away. So their barriers differ by the route as well as by the functional, and the top's vibrations aren't those of HSE06's.", "HSE06": 2.8, "HISS": 3.04}, {"member": "75%: a dangling bond on Ge, backed by two Si and one Ge, with Si₀.₂₅Ge₀.₇₅", "note": "In r²SCAN another route's end, with the products placed otherwise, lies 0.21 eV under this one's, so the barrier from there is that much higher.", "HSE06": 2.32, "HISS": 2.54, "r²SCAN": 2.27, "r²SCAN+rVV10": 2.26, "RPBE": 2.12}], "agreement": {"margin": 0.05, "all methods": {"on_each_member's_sign": {"agree": 2, "disagree": 0}, "on_each_pair's_order": {"agree": 1, "disagree": 0}}, "HISS against HSE06": {"on_each_member's_sign": {"agree": 2, "disagree": 0}, "on_each_pair's_order": {"agree": 1, "disagree": 0}, "mean_difference": 0.23, "mean_absolute_difference_as_percent_of_the_mean_size": 9.0, "mean_absolute_difference_in_changes_between_members_as_percent_of_their_mean_size": 4.2}}}, {"quantity": "the reaction energy, in eV", "methods_and_checks": [{"for": ["50%: a dangling bond on Ge, backed by two Si and one Ge, with Si₀.₅Ge₀.₅"], "about": "Plane-wave PAW DFT, with waves that fade out about a cutoff of 510 eV and end at 561, the one k-point (¼, ¼, ¼) and 0.01 eV of Gaussian smearing. A learned potential proposed each route, and r²SCAN and HSE06 each relaxed its ends and its elastic band, unless a member's note says otherwise. The other hybrids are single points on HSE06's path, and the other functionals on r²SCAN's. Each member has its own lowest route, so the partner atoms can differ, as well as what the series changes. A route has a start and an end. Each is this route's own local minimum, with the reactants or the products side by side, and their lowest form can lie well under it. Against 10 measured activation energies of H₂'s reaction with dangling bonds and of the H's loss, with zero-point terms, HSE06 was 0.35 eV off on average (16% of their size). That missed our marks, but beat predicting no change between like cases. The others' mean misses were: HISS 0.36 eV (17%), r²SCAN 0.39 eV (18%). At the Si and Ge of a channel, its barriers counted from H₂ in the gas were on average 0.33 eV too low (21%), and its energies to free an H atom 0.48 eV too high (18%). Some of the measured barriers count from H₂ dissolved in the oxide, which could move that first error by 0.1 eV (6%) either way. Those are all in Si, SiGe, SiC or SiO₂, and no other material's, passivant's or step's energy was checked."}, {"for": ["75%: a dangling bond on Ge, backed by two Si and one Ge, with Si₀.₂₅Ge₀.₇₅"], "about": "Plane-wave PAW DFT, with waves that fade out about a cutoff of 510 eV and end at 561, the one k-point (¼, ¼, ¼) and 0.01 eV of Gaussian smearing. A learned potential proposed each route, and r²SCAN and HSE06 each relaxed its ends and its elastic band, unless a member's note says otherwise. The other hybrids are single points on HSE06's path, and the other functionals on r²SCAN's. Each member has its own lowest route, so the partner atoms can differ, as well as what the series changes. A route has a start and an end. Each is this route's own local minimum, with the reactants or the products side by side, and their lowest form can lie well under it. Against 10 measured activation energies of H₂'s reaction with dangling bonds and of the H's loss, with zero-point terms, HSE06 was 0.35 eV off on average (16% of their size). That missed our marks, but beat predicting no change between like cases. The others' mean misses were: HISS 0.36 eV (17%), r²SCAN 0.39 eV (18%). At the Si and Ge of a channel, its barriers counted from H₂ in the gas were on average 0.33 eV too low (21%), and its energies to free an H atom 0.48 eV too high (18%). Some of the measured barriers count from H₂ dissolved in the oxide, which could move that first error by 0.1 eV (6%) either way. Those are all in Si, SiGe, SiC or SiO₂, and no other material's, passivant's or step's energy was checked. On SiO₂ on relaxed Si₀.₂₅Ge₀.₇₅(001): The alloy's order has two planes of pure Ge and two of half Ge in turn, which a trend with depth will follow."}], "members": [{"member": "50%: a dangling bond on Ge, backed by two Si and one Ge, with Si₀.₅Ge₀.₅", "note": "HSE06's band came to another top than r²SCAN's, with an atom over 0.7 Å away. So their barriers differ by the route as well as by the functional, and the top's vibrations aren't those of HSE06's.", "HSE06": 0.0, "HISS": 0.0, "r²SCAN": 0.0, "r²SCAN+rVV10": 0.0, "RPBE": 0.0}, {"member": "75%: a dangling bond on Ge, backed by two Si and one Ge, with Si₀.₂₅Ge₀.₇₅", "note": "In r²SCAN another route's end, with the products placed otherwise, lies 0.21 eV under this one's, so the barrier from there is that much higher.", "HSE06": 0.7, "HISS": 0.69, "r²SCAN": 0.72, "r²SCAN+rVV10": 0.72, "RPBE": 0.83}], "agreement": {"margin": 0.05, "all methods": {"on_each_member's_sign": {"agree": 1, "disagree": 0, "too_close_to_tell": 1}, "on_each_pair's_order": {"agree": 1, "disagree": 0}}, "HISS against HSE06": {"on_each_member's_sign": {"agree": 1, "disagree": 0, "too_close_to_tell": 1}, "on_each_pair's_order": {"agree": 1, "disagree": 0}, "mean_difference": -0.005, "mean_absolute_difference_as_percent_of_the_mean_size": 1.4, "mean_absolute_difference_in_changes_between_members_as_percent_of_their_mean_size": 1.4}, "r²SCAN against HSE06": {"on_each_member's_sign": {"agree": 1, "disagree": 0, "too_close_to_tell": 1}, "on_each_pair's_order": {"agree": 1, "disagree": 0}, "mean_difference": 0.01, "mean_absolute_difference_as_percent_of_the_mean_size": 2.9, "mean_absolute_difference_in_changes_between_members_as_percent_of_their_mean_size": 2.9}, "r²SCAN+rVV10 against HSE06": {"on_each_member's_sign": {"agree": 1, "disagree": 0, "too_close_to_tell": 1}, "on_each_pair's_order": {"agree": 1, "disagree": 0}, "mean_difference": 0.01, "mean_absolute_difference_as_percent_of_the_mean_size": 2.9, "mean_absolute_difference_in_changes_between_members_as_percent_of_their_mean_size": 2.9}, "RPBE against HSE06": {"on_each_member's_sign": {"agree": 1, "disagree": 0, "too_close_to_tell": 1}, "on_each_pair's_order": {"agree": 1, "disagree": 0}, "mean_difference": 0.065, "mean_absolute_difference_as_percent_of_the_mean_size": 18.6, "mean_absolute_difference_in_changes_between_members_as_percent_of_their_mean_size": 18.6}}}, {"quantity": "the top's height over the separated reactants, with the site neutral, any molecule in the gas and any carrier at the band edge of the material that each member names, in eV", "methods_and_checks": [{"for": ["50%: a dangling bond on Ge, backed by two Si and one Ge, with Si₀.₅Ge₀.₅"], "about": "Plane-wave PAW DFT, with waves that fade out about a cutoff of 510 eV and end at 561, the one k-point (¼, ¼, ¼) and 0.01 eV of Gaussian smearing. A learned potential proposed each route, and r²SCAN and HSE06 each relaxed its ends and its elastic band, unless a member's note says otherwise. The other hybrids are single points on HSE06's path, and the other functionals on r²SCAN's. Each member has its own lowest route, so the partner atoms can differ, as well as what the series changes. A route has a start and an end. Each is this route's own local minimum, with the reactants or the products side by side, and their lowest form can lie well under it. Against 10 measured activation energies of H₂'s reaction with dangling bonds and of the H's loss, with zero-point terms, HSE06 was 0.35 eV off on average (16% of their size). That missed our marks, but beat predicting no change between like cases. The others' mean misses were: HISS 0.36 eV (17%), r²SCAN 0.39 eV (18%). At the Si and Ge of a channel, its barriers counted from H₂ in the gas were on average 0.33 eV too low (21%), and its energies to free an H atom 0.48 eV too high (18%). Some of the measured barriers count from H₂ dissolved in the oxide, which could move that first error by 0.1 eV (6%) either way. Those are all in Si, SiGe, SiC or SiO₂, and no other material's, passivant's or step's energy was checked."}, {"for": ["75%: a dangling bond on Ge, backed by two Si and one Ge, with Si₀.₂₅Ge₀.₇₅"], "about": "Plane-wave PAW DFT, with waves that fade out about a cutoff of 510 eV and end at 561, the one k-point (¼, ¼, ¼) and 0.01 eV of Gaussian smearing. A learned potential proposed each route, and r²SCAN and HSE06 each relaxed its ends and its elastic band, unless a member's note says otherwise. The other hybrids are single points on HSE06's path, and the other functionals on r²SCAN's. Each member has its own lowest route, so the partner atoms can differ, as well as what the series changes. A route has a start and an end. Each is this route's own local minimum, with the reactants or the products side by side, and their lowest form can lie well under it. Against 10 measured activation energies of H₂'s reaction with dangling bonds and of the H's loss, with zero-point terms, HSE06 was 0.35 eV off on average (16% of their size). That missed our marks, but beat predicting no change between like cases. The others' mean misses were: HISS 0.36 eV (17%), r²SCAN 0.39 eV (18%). At the Si and Ge of a channel, its barriers counted from H₂ in the gas were on average 0.33 eV too low (21%), and its energies to free an H atom 0.48 eV too high (18%). Some of the measured barriers count from H₂ dissolved in the oxide, which could move that first error by 0.1 eV (6%) either way. Those are all in Si, SiGe, SiC or SiO₂, and no other material's, passivant's or step's energy was checked. On SiO₂ on relaxed Si₀.₂₅Ge₀.₇₅(001): The alloy's order has two planes of pure Ge and two of half Ge in turn, which a trend with depth will follow."}], "members": [{"member": "50%: a dangling bond on Ge, backed by two Si and one Ge, with Si₀.₅Ge₀.₅", "note": "The two functionals' paths differ, so only the values on HSE06's, whose climbed top is the lower, are given here. HSE06's band came to another top than r²SCAN's, with an atom over 0.7 Å away. So their barriers differ by the route as well as by the functional, and the top's vibrations aren't those of HSE06's.", "HSE06": 2.85, "HISS": 3.07}, {"member": "75%: a dangling bond on Ge, backed by two Si and one Ge, with Si₀.₂₅Ge₀.₇₅", "note": "In r²SCAN another route's end, with the products placed otherwise, lies 0.21 eV under this one's, so the barrier from there is that much higher.", "HSE06": 3.07, "HISS": 3.26, "r²SCAN": 2.99, "r²SCAN+rVV10": 2.88, "RPBE": 3.14}], "agreement": {"margin": 0.05, "all methods": {"on_each_member's_sign": {"agree": 2, "disagree": 0}, "on_each_pair's_order": {"agree": 1, "disagree": 0}}, "HISS against HSE06": {"on_each_member's_sign": {"agree": 2, "disagree": 0}, "on_each_pair's_order": {"agree": 1, "disagree": 0}, "mean_difference": 0.205, "mean_absolute_difference_as_percent_of_the_mean_size": 6.9, "mean_absolute_difference_in_changes_between_members_as_percent_of_their_mean_size": 13.6}}}]}